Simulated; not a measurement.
{"material": "amorphous SiO₂/largely crystalline HfO₂ with an oxide layer of 75% Zr and 25% Sc", "family": "dipole layers between amorphous silica and largely crystalline hafnia", "design": {"dopant": "Zr", "codopant": "Sc", "share": 25}, "added_cations_1e14_per_cm2": {"Sc": 1.81, "Zr": 5.44}, "method": "Learned potentials made this structure. NEP89 quenched the two films, and PET-MAD relaxed them, and then, with every mass set to 25 u, melted the middle of the stack at 5000 K, held it at 3200 K for 4.5 ps, cooled it to 1400 K in 9 ps and then to 100 K, and relaxed it. r²SCAN at 500 eV (PAW, Γ point, dipole correction) then relaxed it for up to 12 steps, towards 0.12 eV/Å. Atoms tagged 0 stayed where the potentials put them, and those tagged 2 moved as one body. The undoped stacks' and crystalline oxides' values were calculated beforehand in the DFT code, with the same PAW files. A threshold shift is the vacuum step of a blank, which is the same stack with a layer of HfO₂, less this stack's.", "check_against_measurements": "This method missed its check: for six elements, differences between mean shifts were 0.32 V off, where 0.25 was allowed and predicting no change gives 0.44. That supports a large change's direction, and not its size. The other quantities are unchecked. Measured with Sc alone, in other stacks: −0.05 V for a whole film of its oxide, with fixed charge taken out (Adachi et al., ECS Transactions 11(4), 157, 2007). No measured shift was compared for Zr.", "limits": "There is no silicon channel, gate metal or fixed charge, and the layer was put at the interface by hand. The potentials have no explicit long-range electrostatics. PET-MAD's energies favour large dipoles more than r²SCAN's do, so it probably exaggerates differences between layers. The slab's free faces can set its gap. The melt's height is fixed by an assumed volume for each oxide, which the added thickness mostly repeats.", "note": "This is one small glass. Its step scatters from glass to glass by 0.6 to 1.2 V, depending on the layer, so only the mean of many is a prediction. A state's shares are as the DFT code divides it among the atoms, and another division would give other shares.", "zero_of_the_shifts": "The blank only adds HfO₂ to HfO₂, which should shift nothing, yet its vacuum step lies 0.26 ± 0.05 V from that of the stack with no layer, for an unknown cause. So the zero of these shifts is unsure by about that much, and those from the blank were mostly more negative than the measured ones. This layer's mean shift is negative from the blank and positive from the stack with no layer, so the calculation doesn't show which way it moves a threshold.", "threshold_shift_of_all_cells_V": {"mean": -0.095, "standard_error": 0.066, "cells": 127, "mean_from_the_stack_with_no_layer": 0.167}, "r2SCAN": {"vacuum_step_hafnia_less_silica_eV": -1.042, "slab_gap_eV": 4.138, "highest_filled_state_shares": {"O": 0.95, "Si": 0.01, "Hf": 0.01, "Sc": 0.01, "Zr": 0.01}, "lowest_empty_state_shares": {"O": 0.35, "Si": 0.01, "Hf": 0.02, "Sc": 0.0, "Zr": 0.62}, "threshold_shift_V": -0.653, "largest_force_left_eV_per_angstrom": 0.094, "dopants": {"Sc": {"effective_coordination_number": 4.57, "oxygen_bond_angstrom": 2.064, "share_of_its_oxygens_on_Si": 0.33, "share_of_its_oxygens_on_Hf": 0.56}, "Zr": {"effective_coordination_number": 5.2, "oxygen_bond_angstrom": 2.084, "share_of_its_oxygens_on_Si": 0.35, "share_of_its_oxygens_on_Hf": 0.43}}, "Si_O_Si_bridges": 43, "oxygens_on_one_Si": 10, "O_O_bonds": 0}, "structure_from_the_learned_potentials": {"cell_angstrom": [10.5, 10.5, 29.0], "elements": "O O O O O Si Si O O O O O O O Si O O Si O O O Si Si Si Si O O Si O O O Si O Si O O O O O O O Si O O O Si O Si O O Si Si O O Si O Si O O Si Si O O O Si O Si O O Si O Si O O O O Hf Hf O Hf Hf O O O O O O O O Hf O O Hf Hf O Hf O Hf Hf O O O Hf O Hf Hf O Hf O Hf O O O O Hf O Hf Hf O Hf O Hf O Hf O O O O O O O O O O O O O O O Hf Hf Hf O O O Sc O O Zr O O O O O Zr O Sc O O O Zr Zr Zr Zr O O O", "tags": "00010000110000011110000101110100111110010010011010111110110100111001111021121221221111122221212221111121122211212212122211121112221211222121211211111111111111111111111", "positions_angstrom": [[8.595, 2.858, 5.158], [7.49, 2.323, 7.468], [4.572, 2.184, 7.752], [5.237, 5.0, 11.586], [8.938, 7.068, 8.409], [7.246, 3.088, 6.059], [4.482, 1.883, 6.163], [7.182, 4.684, 6.341], [7.13, 5.16, 13.404], [4.896, 2.697, 10.31], [0.291, 10.341, 7.822], [3.583, 8.041, 5.706], [9.866, 8.601, 6.116], [5.073, 6.066, 6.27], [10.054, 2.414, 5.76], [10.104, 5.013, 11.521], [2.07, 5.897, 12.02], [4.712, 1.475, 9.274], [6.344, 8.859, 14.842], [5.875, 2.416, 5.479], [7.478, 7.368, 6.307], [3.532, 6.531, 6.31], [8.811, 2.454, 8.39], [6.412, 8.48, 13.262], [6.568, 6.095, 6.844], [8.818, 3.726, 9.405], [1.899, 8.793, 10.07], [5.581, 5.591, 13.062], [2.935, 6.519, 7.83], [3.326, 4.706, 9.841], [10.207, 0.818, 5.422], [3.209, 9.513, 6.293], [3.274, 3.46, 12.302], [0.66, 8.996, 11.077], [7.98, 7.996, 13.21], [7.53, 7.979, 17.667], [8.982, 1.145, 9.294], [2.65, 5.409, 5.496], [6.499, 6.269, 8.465], [5.912, 0.357, 9.623], [4.184, 0.282, 5.918], [2.167, 3.931, 6.037], [1.037, 5.886, 9.514], [8.343, 9.506, 7.935], [10.048, 2.59, 7.37], [7.623, 6.911, 9.433], [6.181, 2.604, 13.545], [9.527, 10.202, 8.832], [7.939, 5.869, 10.634], [0.786, 3.398, 5.334], [4.144, 3.957, 11.009], [1.97, 10.379, 13.584], [9.894, 9.47, 10.203], [3.343, 0.645, 9.644], [0.796, 6.058, 11.092], [2.064, 4.099, 7.671], [3.199, 9.523, 9.471], [2.092, 1.063, 18.244], [1.741, 9.798, 5.698], [8.705, 4.427, 10.848], [8.673, 8.107, 7.14], [3.147, 9.31, 7.896], [0.142, 7.497, 11.591], [4.473, 8.787, 10.147], [5.932, 9.422, 10.464], [3.262, 2.797, 5.632], [2.335, 5.307, 8.742], [7.064, 8.32, 10.021], [8.553, 3.393, 14.706], [7.495, 3.504, 13.485], [6.125, 9.582, 12.085], [0.245, 10.005, 6.232], [3.895, 2.788, 23.776], [4.993, 2.933, 19.957], [8.662, 10.252, 15.717], [1.453, 2.787, 23.836], [8.748, 1.024, 19.666], [2.602, 4.536, 23.411], [9.102, 8.036, 21.822], [1.0, 9.756, 18.546], [0.014, 6.286, 22.312], [9.143, 9.791, 23.772], [5.177, 3.125, 16.52], [4.65, 5.223, 18.027], [2.455, 2.863, 19.951], [4.974, 9.78, 20.198], [7.391, 1.063, 18.067], [9.142, 2.791, 23.774], [6.701, 2.788, 23.829], [2.601, 1.036, 23.41], [6.382, 1.039, 22.011], [7.24, 4.58, 18.136], [7.848, 4.538, 23.403], [3.576, 4.571, 19.703], [1.453, 9.785, 23.835], [0.016, 2.788, 22.306], [9.105, 1.045, 21.818], [0.958, 2.749, 18.475], [3.56, 1.044, 19.697], [7.691, 9.73, 19.834], [0.862, 9.741, 16.511], [4.881, 0.963, 18.231], [2.602, 8.035, 23.412], [10.043, 4.549, 18.209], [0.896, 6.282, 18.519], [5.264, 6.289, 22.302], [6.378, 4.539, 22.012], [7.849, 8.037, 23.404], [8.163, 3.402, 11.958], [6.188, 2.654, 18.249], [3.854, 1.039, 21.824], [2.498, 9.705, 19.902], [6.702, 6.289, 23.827], [3.895, 9.791, 23.781], [6.254, 6.417, 18.503], [3.853, 8.042, 21.825], [3.649, 8.026, 19.667], [7.851, 1.039, 23.401], [1.13, 1.037, 22.02], [0.017, 9.786, 22.305], [10.205, 6.238, 20.19], [8.691, 4.516, 19.724], [10.118, 0.926, 18.15], [5.264, 2.788, 22.303], [4.59, 4.94, 14.169], [0.266, 5.087, 14.192], [10.22, 2.76, 20.11], [1.128, 4.539, 22.024], [1.455, 6.286, 23.842], [3.898, 6.289, 23.778], [10.221, 9.817, 20.194], [6.703, 9.789, 23.83], [0.204, 2.795, 16.454], [2.246, 4.402, 17.925], [9.1, 4.544, 21.819], [3.851, 4.542, 21.822], [9.143, 6.288, 23.783], [5.037, 6.324, 20.2], [1.13, 8.033, 22.023], [10.282, 0.832, 15.935], [5.264, 9.789, 22.306], [8.845, 8.083, 19.75], [10.228, 8.041, 18.346], [6.38, 8.039, 22.013], [5.464, 7.195, 12.97], [4.224, 2.358, 13.837], [2.304, 8.959, 14.311], [8.496, 6.202, 15.374], [9.764, 4.578, 15.98], [2.465, 6.284, 19.874], [2.195, 7.944, 17.909], [2.712, 6.152, 15.292], [5.028, 8.083, 18.216], [7.685, 2.769, 19.89], [1.49, 7.875, 15.751], [1.129, 9.986, 12.212], [6.139, 9.863, 18.511], [3.344, 0.693, 13.38], [0.458, 6.196, 16.556], [0.873, 0.808, 14.339], [3.806, 4.515, 16.302], [2.293, 4.893, 13.745], [8.125, 8.394, 15.702], [9.325, 6.554, 13.567], [7.696, 6.386, 19.91], [2.758, 3.325, 14.997], [10.177, 7.966, 14.679]]}, "structure_after_r2SCAN": {"cell_angstrom": [10.5, 10.5, 29.0], "elements": "O O O O O Si Si O O O O O O O Si O O Si O O O Si Si Si Si O O Si O O O Si O Si O O O O O O O Si O O O Si O Si O O Si Si O O Si O Si O O Si Si O O O Si O Si O O Si O Si O O O O Hf Hf O Hf Hf O O O O O O O O Hf O O Hf Hf O Hf O Hf Hf O O O Hf O Hf Hf O Hf O Hf O O O O Hf O Hf Hf O Hf O Hf O Hf O O O O O O O O O O O O O O O Hf Hf Hf O O O Sc O O Zr O O O O O Zr O Sc O O O Zr Zr Zr Zr O O O", "tags": "00010000110000011110000101110100111110010010011010111110110100111001111021121221221111122221212221111121122211212212122211121112221211222121211211111111111111111111111", "positions_angstrom": [[8.595, 2.858, 5.158], [7.49, 2.323, 7.468], [4.572, 2.184, 7.752], [5.256, 5.032, 11.52], [8.938, 7.068, 8.409], [7.246, 3.088, 6.059], [4.482, 1.883, 6.163], [7.182, 4.684, 6.341], [7.138, 5.231, 13.324], [4.893, 2.7, 10.307], [0.291, 10.341, 7.822], [3.583, 8.041, 5.706], [9.866, 8.601, 6.116], [5.073, 6.066, 6.27], [10.054, 2.414, 5.76], [10.133, 5.06, 11.459], [2.105, 5.973, 11.913], [4.709, 1.482, 9.269], [6.324, 8.913, 14.78], [5.875, 2.416, 5.479], [7.478, 7.368, 6.307], [3.532, 6.531, 6.31], [8.811, 2.454, 8.39], [6.386, 8.552, 13.198], [6.568, 6.095, 6.844], [8.819, 3.745, 9.38], [1.907, 8.783, 10.052], [5.584, 5.651, 12.985], [2.935, 6.519, 7.83], [3.309, 4.692, 9.834], [10.207, 0.818, 5.422], [3.209, 9.513, 6.293], [3.281, 3.527, 12.301], [0.683, 9.048, 11.058], [7.962, 8.114, 13.114], [7.496, 8.153, 17.542], [8.988, 1.148, 9.294], [2.65, 5.409, 5.496], [6.499, 6.269, 8.465], [5.915, 0.367, 9.572], [4.184, 0.282, 5.918], [2.167, 3.931, 6.037], [1.016, 5.915, 9.453], [8.343, 9.506, 7.935], [10.048, 2.59, 7.37], [7.618, 6.926, 9.428], [6.186, 2.69, 13.471], [9.527, 10.202, 8.832], [7.958, 5.897, 10.632], [0.786, 3.398, 5.334], [4.153, 3.968, 11.0], [2.006, 10.536, 13.498], [9.895, 9.485, 10.205], [3.346, 0.644, 9.651], [0.806, 6.118, 11.028], [2.064, 4.099, 7.671], [3.208, 9.524, 9.466], [2.012, 1.263, 18.072], [1.741, 9.798, 5.698], [8.731, 4.456, 10.817], [8.673, 8.107, 7.14], [3.147, 9.31, 7.896], [0.152, 7.547, 11.571], [4.486, 8.783, 10.119], [5.931, 9.447, 10.429], [3.262, 2.797, 5.632], [2.335, 5.307, 8.742], [7.066, 8.336, 10.012], [8.521, 3.467, 14.685], [7.502, 3.58, 13.435], [6.098, 9.664, 12.039], [0.245, 10.005, 6.232], [3.768, 3.002, 23.598], [4.894, 3.132, 19.781], [8.637, 10.408, 15.53], [1.327, 3.001, 23.658], [8.646, 1.227, 19.485], [2.476, 4.75, 23.233], [8.976, 8.25, 21.644], [0.903, 9.961, 18.381], [-0.112, 6.5, 22.134], [9.017, 10.006, 23.594], [5.097, 3.26, 16.286], [4.618, 5.355, 17.877], [2.354, 3.057, 19.805], [4.865, 9.995, 20.008], [7.308, 1.278, 17.873], [9.016, 3.005, 23.597], [6.575, 3.003, 23.651], [2.475, 1.25, 23.232], [6.256, 1.253, 21.833], [7.19, 4.782, 17.936], [7.722, 4.752, 23.225], [3.484, 4.762, 19.543], [1.327, 9.999, 23.657], [-0.11, 3.002, 22.128], [8.979, 1.259, 21.64], [0.883, 2.943, 18.326], [3.471, 1.238, 19.523], [7.588, 9.936, 19.646], [0.79, 9.92, 16.347], [4.796, 1.171, 18.054], [2.475, 8.249, 23.234], [9.976, 4.746, 18.061], [0.825, 6.475, 18.378], [5.138, 6.503, 22.124], [6.252, 4.753, 21.834], [7.723, 8.252, 23.226], [8.217, 3.439, 11.941], [6.096, 2.852, 18.064], [3.728, 1.253, 21.646], [2.397, 9.902, 19.727], [6.576, 6.503, 23.65], [3.769, 10.005, 23.604], [6.185, 6.609, 18.346], [3.727, 8.256, 21.647], [3.562, 8.228, 19.488], [7.725, 1.253, 23.224], [1.004, 1.252, 21.842], [-0.109, 10.0, 22.127], [10.094, 6.45, 20.012], [8.59, 4.71, 19.555], [10.033, 1.115, 17.972], [5.138, 3.002, 22.125], [4.59, 5.034, 14.104], [0.197, 5.189, 14.068], [10.101, 2.96, 19.934], [1.002, 4.753, 21.847], [1.329, 6.5, 23.665], [3.771, 6.503, 23.601], [10.108, 10.021, 20.01], [6.576, 10.003, 23.652], [0.186, 2.98, 16.314], [2.176, 4.608, 17.796], [8.973, 4.758, 21.642], [3.725, 4.756, 21.644], [9.017, 6.502, 23.606], [4.936, 6.528, 20.017], [1.004, 8.247, 21.845], [10.234, 1.024, 15.759], [5.137, 10.003, 22.128], [8.746, 8.285, 19.558], [10.154, 8.236, 18.159], [6.254, 8.254, 21.835], [5.468, 7.254, 12.881], [4.263, 2.487, 13.915], [2.342, 9.121, 14.229], [8.474, 6.359, 15.253], [9.703, 4.749, 15.894], [2.376, 6.484, 19.725], [2.137, 8.127, 17.754], [2.659, 6.283, 15.114], [4.966, 8.275, 18.048], [7.568, 2.971, 19.706], [1.467, 8.046, 15.624], [1.182, 10.089, 12.128], [6.048, 10.069, 18.319], [3.38, 0.853, 13.345], [0.434, 6.365, 16.406], [0.872, 0.971, 14.195], [3.746, 4.709, 16.164], [2.213, 4.96, 13.643], [8.147, 8.536, 15.582], [9.315, 6.68, 13.429], [7.592, 6.58, 19.759], [2.69, 3.464, 14.94], [10.184, 8.099, 14.512]]}, "run_times": ["melt and quench of 2 cells with the learned potential PET-MAD, 64 runs (167 atoms): 2,352 to 5,204 s each on 4 vCPUs (AMD EPYC, Intel Xeon).", "r²SCAN relaxation, 128 runs (167 atoms): 99 to 1,208 s each on 16 vCPUs (AMD EPYC, Intel Xeon).", "HSE06 single point, 4 runs (167 atoms): 460 to 646 s each on 16 vCPUs (AMD EPYC)."]}